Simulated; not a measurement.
{"formula": "PdGe14Si17", "space_group": "Pm", "property": "band gap", "method": {"name": "HSE06, without phonons or spin–orbit coupling", "program": "dft", "known_error": "In our tests HSE06 closed several narrow gaps, of up to 0.3 eV, and an optical one of 0.75 eV. A zero can also be false where the real crystal has a lower symmetry."}, "values": {"band_gap_eV": 0.0}, "structure": {"cell": {"a": 5.557, "b": 3.911, "c": 31.128, "beta": 90.86}, "sites": [["Pd", "1a", 0.0149, 0, 0.0057], ["Ge", "1a", -0.0265, 0, 0.1229], ["Ge", "1a", -0.0029, 0, 0.3761], ["Ge", "1a", 0.7415, 0, 0.311], ["Ge", "1a", 0.7634, 0, 0.5639], ["Ge", "1a", 1.029, 0, 0.8782], ["Ge", "1b", 0.2258, 0.5, 0.2472], ["Ge", "1b", 0.247, 0.5, 0.4989], ["Ge", "1b", 0.2683, 0.5, 0.7491], ["Ge", "1b", 0.2555, 0.5, 0.9935], ["Ge", "1b", 0.2905, 0.5, 0.8767], ["Ge", "1b", 0.4814, 0.5, 0.312], ["Ge", "1b", 0.5015, 0.5, 0.5639], ["Ge", "1b", 0.4746, 0.5, 0.0629], ["Ge", "1b", 0.5345, 0.5, 0.8123], ["Si", "1a", 0.0164, 0, 0.6276], ["Si", "1a", 0.7878, 0, 0.9431], ["Si", "1a", 0.7202, 0, 0.1857], ["Si", "1a", 0.7427, 0, 0.4382], ["Si", "1a", 0.7646, 0, 0.6884], ["Si", "1a", 0.7179, 0, 0.0594], ["Si", "1a", 0.7839, 0, 0.8133], ["Si", "1a", 1.0174, 0, 0.7505], ["Si", "1a", 0.9758, 0, 0.2469], ["Si", "1a", 0.9966, 0, 0.4995], ["Si", "1b", 0.259, 0.5, 0.627], ["Si", "1b", 0.2224, 0.5, 0.1246], ["Si", "1b", 0.247, 0.5, 0.376], ["Si", "1b", 0.4792, 0.5, 0.1851], ["Si", "1b", 0.5212, 0.5, 0.6872], ["Si", "1b", 0.5013, 0.5, 0.4371], ["Si", "1b", 0.55, 0.5, 0.9385]], "relaxed_in": "r²SCAN", "starting_structure": "a calculated one from the Open Quantum Materials Database"}, "ground_state": {"method": "r²SCAN", "program": "dft", "energy_above_hull_meV_per_atom": 62, "band_gap_eV": 0.0, "magnetic_order": "none"}, "run_times": {"this_property": ["HSE06 single point with band energies (32 atoms, 18 k-points, bands at 6 k-points): 97 s on 32 vCPUs (Intel Xeon)."]}}